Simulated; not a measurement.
{"formula": "CoPd7", "space_group": "Fm-3m", "property": "electric field gradients and quadrupole couplings", "method": {"name": "r²SCAN", "program": "our DFT code", "known_error": "In our tests on 74 crystals, none a known magnet or with a U, 83 quadrupole couplings lay typically 10% from the measured ones, but small ones can be far off, and in four salts with nearly degenerate d orbitals Fe's Mössbauer splittings were mostly 1.6 to 3 times too large."}, "notes": ["The gradients are for atoms at rest. Vzz is the tensor's principal value of largest size. A coupling is the size of eQVzz/h, for the isotope's tabulated quadrupole moment Q (Stone, IAEA, INDC(NDS)-0833, 2021). A site's number counts its element's sites in the structure's order.", "The gradients are those of the magnetic state, whose order, uneven filling of the orbitals or slight distortion can give a site a gradient or an asymmetry that the structure's symmetry forbids. Where it makes a site's atoms differ, the largest is given. An NQR line leaves out the hyperfine field of that order, which would split it.", "The remaining notes are on the crystal's structure and ground state.", "r²SCAN puts the magnetic metals Cr, Fe and Co too low in energy beside many of their compounds, so one that has been made can seem unstable, most of all where that element is among its competing phases.", "r²SCAN can give a metal moments that are too large, or that the real one lacks, and can choose the wrong order."], "caution": "Some of these results are doubtful; see the notes after them.", "structure": {"cell": {"a": 7.766}, "sites": [["Co", "4a", 0, 0, 0], ["Pd", "4b", 0.5, 0.5, 0.5], ["Pd", "24d", 0, 0.25, 0.25]], "relaxed_in": "r²SCAN", "starting_structure": "a calculated one from the Open Quantum Materials Database"}, "values": {"sites": {"Co": {"Vzz_1e21_V_per_m2": 0.0}, "Pd1": {"Vzz_1e21_V_per_m2": 0.0}, "Pd2": {"Vzz_1e21_V_per_m2": 2.5, "asymmetry": 0.23, "Vzz_axis": "along ⟨110⟩ (towards a neighbouring Co)", "isotope": "105Pd", "quadrupole_coupling_size_MHz": 39.9, "highest_NQR_line_MHz": 11.9}}}, "ground_state": {"method": "r²SCAN", "program": "our DFT code", "energy_above_hull_meV_per_atom": 12, "magnetic_order": "ferromagnetic"}, "notes_on_the_results": {"notes": ["By Löwdin's projections, Pd2's d orbitals hold 9.30 electrons, and dxy + dx²−y² − (dxz + dyz)/2 − dz² is +0.01, with z along the axis of Vzz. These counts move charge from anions to cations, so they compare only between sites with like neighbours, and to about 0.03 electron. A positive imbalance makes Vzz more positive, but uneven p orbitals, which aren't counted, often outweigh it.", "The gradient at Pd2 is what is left of large parts that cancel. In our repeats of gradients over 0.3 × 10²¹ V/m² that passed our other checks, our DFT code's and VASP's sizes differed by over a quarter at 3 of 36 sites of Pd and 12 of 55 of Pt."]}, "run_times": {"this_property": ["Our DFT code, r²SCAN single point with electric field gradients (8 atoms, 15×15×15 k-mesh, spin-polarised): 37 s on 16 vCPUs (AMD EPYC).", "Our DFT code, r²SCAN single point with electric field gradients (8 atoms, 12×12×12 k-mesh, spin-polarised): 73 s on 4 vCPUs (AMD EPYC).", "Our DFT code, r²SCAN single point (8 atoms, 9×9×9 k-mesh, spin-polarised): 41 s on 4 vCPUs (AMD EPYC).", "Together these used 17 vCPU-minutes."]}}